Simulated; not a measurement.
{"formula": "ZrFeAl2", "space_group": "P2_1/m", "property": "electric field gradients and quadrupole couplings", "method": {"name": "r²SCAN", "program": "dft", "known_error": "In our tests on 74 crystals, none a known magnet or with a U, 83 quadrupole couplings lay typically 10% from the measured ones, but small ones can be far off, and in four salts with nearly degenerate d orbitals Fe's Mössbauer splittings were mostly 1.6 to 3 times too large."}, "notes": ["The gradients are for atoms at rest. Vzz is the tensor's principal value of largest size. A coupling is the size of eQVzz/h, for the isotope's tabulated quadrupole moment Q (Stone, IAEA, INDC(NDS)-0833, 2021).", "The gradients are those of the magnetic state, whose order, uneven filling of the orbitals or slight distortion can give a site a gradient or an asymmetry that the structure's symmetry forbids. Where it makes a site's atoms differ, the largest is given. An NQR line leaves out the hyperfine field of that order, which would split it.", "The remaining notes are on the crystal's structure and ground state.", "r²SCAN puts the magnetic metals Cr, Fe and Co too low in energy beside many of their compounds, so one that has been made can seem unstable, most of all where that element is among its competing phases.", "r²SCAN can give a metal moments that are too large, or that the real one lacks, and can choose the wrong order."], "caution": "Some of these results are doubtful; see the notes after them.", "values": {"sites": {"Zr": {"Vzz_1e21_V_per_m2": -5.85, "asymmetry": 0.26, "isotope": "91Zr", "quadrupole_coupling_size_MHz": 24.9, "highest_NQR_line_MHz": 7.37}, "Fe": {"Vzz_1e21_V_per_m2": 3.87, "asymmetry": 0.45}, "Al": {"Vzz_1e21_V_per_m2": 1.62, "asymmetry": 0.22, "Vzz_axis": "at 51° to its shortest bond (to Fe)", "isotope": "27Al", "quadrupole_coupling_size_MHz": 5.73, "highest_NQR_line_MHz": 1.7}}}, "structure": {"cell": {"a": 4.155, "b": 6.445, "c": 5.201, "beta": 111.16}, "sites": [["Zr", "2e", 0.0623, 0.25, 0.1476], ["Fe", "2e", 0.8323, 0.25, 0.5884], ["Al", "4f", 0.3862, 0.051, 0.7247]], "relaxed_in": "r²SCAN", "starting_structure": "a calculated one from the Alexandria database"}, "ground_state": {"method": "r²SCAN", "program": "dft", "energy_above_hull_meV_per_atom": 86, "magnetic_order": "antiferromagnetic"}, "notes_on_the_results": {"notes": ["By Löwdin's projections, Al's p orbital along the axis of Vzz holds 0.78 electrons, and the two across it 0.86 each on average. These counts move charge from anions to cations, so they compare only between sites with like neighbours, and to about 0.03 electron. In our tests an imbalance of under 0.2 electron followed the gradient poorly.", "At Zr and Fe, a coarser mesh of k-points may change the gradient by up to a quarter, or by 0.04 × 10²¹ V/m² where it is small."]}, "run_times": {"this_property": ["r²SCAN single point with electric field gradients, 2 runs (16 atoms, spin-polarised): 30 s (350 k-points) and 47 s (672 k-points) on 16 vCPUs (AMD EPYC).", "r²SCAN single point (16 atoms, 350 k-points, spin-polarised): 40 s on 16 vCPUs (AMD EPYC).", "Together these used 31 vCPU-minutes."]}}